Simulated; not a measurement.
{"formula": "Cu2SiTe3", "space_group": "Cc", "property": "point defect", "of": {"defect": "Te vacancy", "site": ["Te", "4a", 0.391, 0.4151, 0.1265]}, "method": {"name": "HSE06 supercell at one k-point, with the atoms held where r²SCAN+rVV10 left them after a search in PBEsol, and corrected for its size", "program": "VASP 6.6.1, with our DFT code for the band gap and the permittivities, and pydefect 0.10.1 for the correction", "known_error": "Seven anion vacancies' levels were 0.5 eV from measured ones on average."}, "notes": ["Only the nearest neighbours are listed, so longer bonds may be left out.", "The remaining notes are on the crystal's structure and ground state.", "The ground state's two gaps alone don't show whether spin–orbit coupling has inverted the bands.", "r²SCAN+rVV10 puts Cu's and Ag's filled d levels too high, so such a compound's gap is typically 0.6 to 1.1 eV too narrow, and can close.", "With spin–orbit coupling a gap in r²SCAN+rVV10 is usually too narrow, unless the bands are inverted, so it needn't be nearer the real one than the gap without."], "caution": "Some of these results are doubtful; see the notes after them.", "structure": {"cell": {"a": 7.191, "b": 12.532, "c": 7.208, "beta": 108.97}, "sites": [["Cu", "4a", 0, 0.0851, 0], ["Cu", "4a", 0.0127, 0.2534, 0.5045], ["Si", "4a", 0.0219, 0.415, 0.0201], ["Te", "4a", 0.3799, 0.084, 0.1345], ["Te", "4a", 0.3858, 0.2481, 0.6329], ["Te", "4a", 0.391, 0.4151, 0.1265]], "relaxed_in": "r²SCAN+rVV10", "starting_structure": "a calculated one from the Materials Project"}, "values": {"host_band_gap_eV": 0.87, "stable_charges": [0], "further_charges_may_be_stable": true, "transition_levels": []}, "ground_state": {"method": "r²SCAN+rVV10", "program": "our DFT code", "energy_above_hull_meV_per_atom": 21, "magnetic_order": "none"}, "notes_on_the_results": {"notes": ["Charges from +2 to 0 were calculated, in a supercell of 48 atoms whose images lie 11.0 Å apart. There, at one mean-value k-point, away from Γ, VASP relaxed nine defect structures with PBEsol, and then, with r²SCAN+rVV10, the best at each charge that the defect held. A relaxation stops, often at its first step in the second functional, once it is predicted to gain under 4 meV more in the first or 8 meV in the second, and that gain is counted. One that runs out of steps may have up to 50 meV left. The size correction (after Kumagai and Oba) uses a static permittivity of 11.8 to 14.0 by axis, from our DFT code's perturbation theory with r²SCAN. That functional gives this crystal a direct gap of only 0.52 eV, so the permittivity is a rough one, from a coarse k-mesh that avoids the points of high symmetry. Of three sites it is on the one that is lowest at a charge of +2, by 0.15 and 0.17 eV in PBEsol. Its other charges were started only there, and on another site its levels may differ.", "VASP then ran HSE06 on one of the defect's structures and on the perfect cell, with the atoms held. Those are the states that were stable in r²SCAN or might become so, and the hybrid hasn't tested any other charge. The valence-band top is the perfect cell's highest level, moved by r²SCAN's step from its k-point to the true top, and the gap of 0.9 eV is HSE06's by our DFT code. These values leave out spin–orbit coupling, which narrows the ground state's gap by 0.15 eV.", "The defect seems to be neutral at every Fermi level, with no level found in the gap. No positive state was found to be stable in the gap. No negative state was found to be stable in the gap.", "Counting from the valence-band top, the study from r²SCAN+rVV10's energies, in the same gap, has no level in the gap.", "At a charge of 0, one Cu atom nearby moves 1.2 Å towards the site, and then has 1 Si at 2.38 Å, 1 Cu at 2.61 Å and 2 Te at 2.72 Å, while one other Cu atom moves 1.2 Å towards the site.", "At a charge of 0, HSE06 leaves a force of 0.8 eV/Å, net of any in the perfect cell, on an atom, so that state might gain up to some tenths of an eV by relaxing.", "No run was made at a negative charge, since the search stops where PBEsol shows no level of the defect's own for more electrons, so such a state isn't ruled out.", "The study in r²SCAN has these doubts, which the hybrid hasn't tested. With the Fermi level at the conduction-band bottom, Si on Te's site and a distant vacancy of Si together cost 1.8 eV less, so there this vacancy may turn into such a pair. A separate search, for the crystal's doping limits, found this defect lower, with a formation energy at the valence-band top of 3.51 eV at a charge of −2, though perhaps on another site. So a stable charge or a level may be missing or wrong here.", "The remaining notes are on the crystal's structure and ground state.", "Only estimates put some other structures of this formula higher, so one may still be lower. They rest on stored DFT results in our DFT code's r²SCAN, shifted by a fit to the scale of our DFT code's r²SCAN+rVV10. Only the shift depends on structures that a learned potential relaxed."]}, "run_times": {"this_property": ["Our DFT code, r²SCAN single point (12 atoms, 36 k-points): 15 s on 4 vCPUs (Intel Xeon 6975P-C).", "Our DFT code, r²SCAN single point (12 atoms, 135 k-points): 18 s on 16 vCPUs (AMD EPYC).", "Our DFT code, r²SCAN single point with band energies (12 atoms, 80 k-points, bands at 146 k-points): 3 s on one H100 GPU.", "Our DFT code, r²SCAN single point with band energies (12 atoms, 80 k-points, bands at 37 k-points): 42 s on 4 vCPUs (Intel Xeon Platinum 8488C).", "Our DFT code, r²SCAN single point with band energies (12 atoms, 80 k-points, bands at 15 k-points): 9 s on 16 vCPUs (AMD EPYC).", "Our DFT code, HSE06 single point with band energies (12 atoms, 60 k-points, bands at 4 k-points): 4.3 min on 16 vCPUs (AMD EPYC).", "Our DFT code, HSE06 single point (12 atoms, 60 k-points): 3.3 min on 16 vCPUs (AMD EPYC).", "Our DFT code, r²SCAN single point with band energies (12 atoms, 4×4×4 k-mesh, bands at 4 k-points): 17 s on 4 vCPUs (Intel Xeon 6975P-C).", "Our DFT code, r²SCAN DFPT permittivity and Born charges with their ground state (12 atoms, 3×3×3 k-mesh): 14 min on 4 vCPUs (Intel Xeon 6975P-C).", "Our DFT code, r²SCAN DFPT Γ-point phonons with their ground state (12 atoms, 3×3×3 k-mesh): 40 min on 16 vCPUs (Intel Xeon).", "pydefect, finite-size charge corrections, 6 runs: 2 s each on 4 vCPUs, summing to 12 s.", "Its runs, timed or not, include those on the perfect crystal, and the semilocal search for the defect's structures."]}}